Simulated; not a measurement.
{"formula": "CN", "space_group": "Pnnm", "property": "electronic permittivity and Born charges", "method": {"name": "HSE06 perturbation theory, with the ions held, on the structure from r²SCAN", "program": "dft", "known_error": "In our tests of HSE06 on 19 crystals without moments, the electronic permittivity was typically 2% from the measured one, and at worst 35% too low."}, "notes": ["The indices and the reflectance, at normal incidence, hold well below the gap and above the vibrations, and the polarisability is by Clausius and Mossotti's relation. A single permittivity is a mean over directions, and the single index and the reflectance follow from the mean electronic permittivity. The principal indices are listed lowest first, and the birefringence is their spread.", "Tensors have x along a and y in the plane of a and b, and a Born tensor is that of the atom at its site's listed position, with a row for each direction of the field.", "The structure's stability wasn't tested in HSE06.", "The remaining notes are on the crystal's structure and ground state.", "The gap in r²SCAN is typically 20 to 30% too narrow, by our tests."], "values": {"electronic_permittivity": 4.81, "refractive_index": 2.19, "principal_refractive_indices": [2.116, 2.215, 2.246], "birefringence": 0.13, "reflectance_below_the_gap": 0.14, "electronic_polarisability_Å3_per_formula_unit": 1.64, "electronic_permittivity_tensor": [[5.05, 0, 0], [0, 4.48, 0], [0, 0, 4.91]], "born_charges_e": [{"site": "C", "mean": 1.51, "tensor": [[1.78, -0.56, 0], [-0.45, 1.27, 0], [0, 0, 1.46]]}, {"site": "N", "mean": -1.51, "tensor": [[-1.78, 0.34, 0], [0.23, -1.27, 0], [0, 0, -1.46]]}]}, "measured": ["Measured on C2N2 (Pbca): refractive index 1.462 (film, at 670 nm, 100 K, two-laser interferometry)."], "structure": {"cell": {"a": 3.933, "b": 5.293, "c": 2.363}, "sites": [["C", "4g", 0.0493, 0.1458, 0], ["N", "4g", 0.2572, 0.6917, 0]], "relaxed_in": "r²SCAN", "starting_structure": "a calculated one from the Materials Cloud three-dimensional crystals database, as copied in the data set Massive Atomic Diversity"}, "ground_state": {"method": "r²SCAN", "program": "dft", "energy_above_hull_meV_per_atom": 405, "magnetic_order": "none"}, "run_times": {"this_property": ["HSE06 single point (8 atoms, 48 k-points): 5 s on 16 vCPUs (AMD EPYC).", "HSE06 DFPT permittivity and Born charges with their ground state (8 atoms, 48 k-points, 192-point k-mesh for the field's response in a reduced basis, 576-point k-mesh for the sum of the electric susceptibility, 45-point k-mesh for the exact exchange in that response): 2.9 min on 16 vCPUs (AMD EPYC).", "Together these used 48 vCPU-minutes."]}}